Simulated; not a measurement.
{"formula": "Y3Pd2Al7", "space_group": "R-3m", "property": "optical response and colour of a metal", "method": {"name": "r²SCAN", "program": "dft", "known_error": "In our tests on 21 metals, its reflectance near 633 nm missed the measured one by 4 percentage points in the median, but by 19 to 28 in copper, TiN and AuAl₂, and in an earlier test by 38 in VN."}, "notes": ["The spectrum is that of independent particles, without local fields or spin–orbit coupling. The free electrons' damping isn't calculated, but taken as 0.1 eV. The transitions between bands are smeared by 0.1 eV, and their lifetimes, which would smooth peaks and dips, are left out.", "A reflectance is a flat surface's at normal incidence, and the colour is that of its mirror reflection in daylight. They and ε are means over polarisations. The film is free-standing and has that mean ε, and the sunlight is AM1.5G. The sphere is far smaller than the wavelength, and a value for a range is a mean over photon energy. The dip is the lowest clear local minimum from 390 to 750 nm, and its place is only rough.", "The lowest plasmon is taken as the first energy at which ε₁ rises through zero with an ε₂ under 2, or under 5 if that zero is sharp. The strongest peak of energy loss can lie far higher. Over 8 eV ε₁ often grazes zero, so the plasmon can be many eV wide, and another zero could have counted. Its energy hasn't been tested against measurement."], "structure": {"cell": {"a": 5.488, "c": 25.96}, "sites": [["Y", "3a", 0, 0, 0], ["Y", "6c", 0, 0, 0.1437], ["Pd", "6c", 0, 0, 0.3355], ["Al", "3b", 0, 0, 0.5], ["Al", "18h", 0.1637, 0.8363, 0.2542]], "relaxed_in": "r²SCAN", "starting_structure": "a calculated one from the Alexandria database"}, "values": {"unscreened_plasma_energy_of_free_electrons_eV": 4.25, "least_unscreened_plasma_energy_over_polarisations_eV": 3.31, "polarisation_of_plasmon_and_onset": "across c", "lowest_plasmon_eV": 14.87, "interband_onset_eV": null, "reflectance_percent": {"450 nm": 52, "550 nm": 51, "633 nm": 49, "650 nm": 48}, "permittivity_at_633_nm": {"ε1": 5.7, "ε2": 19}, "dip_in_reflectance": {"wavelength_nm": 750, "reflectance_percent": 46}, "interband_ε2": {"0.5 eV": 64, "0.75 eV": 35, "1 eV": 24, "1.25 eV": 17, "1.5 eV": 15, "2 eV": 19, "3 eV": 17, "5 eV": 7.1}, "colour_CIELAB": {"L*": 76, "a*": -1, "b*": -2, "C*": 2}, "sunlight_absorbed_by_an_opaque_piece_percent": 44, "daylight_through_a_10_nm_film_percent": 23, "width_of_hyperbolic_range_eV": 0.0, "absorption_of_a_small_sphere_in_water_um2_per_um3": {"400 to 700 nm": 13, "700 to 1350 nm": 7.4}, "mean_interband_ε2_from_800_to_2500_nm": 28}, "ground_state": {"method": "r²SCAN", "program": "dft", "energy_above_hull_meV_per_atom": 0, "magnetic_order": "none"}, "notes_on_the_results": {"notes": ["The free electrons' plasma energy is 4.25 eV (4.6 across c and 3.3 along c). The plasmon is given for light polarised across c, where the crystal conducts best. That polarisation's ε₁ first rises through zero at 1.49 eV, but with an ε₂ of 14 that is too damped to count as a plasmon. The lowest zero that is sharp, or has little loss, is the plasmon at 14.87 eV.", "Up to 8 eV, the mean ε₂ of the transitions between bands has a local peak of 20 at 2.4 eV. For light polarised across c, the ε₂ of the transitions between bands is already over 1 at 0.3 eV, the lowest energy that is looked at, so no onset is given. A clear window, in which it stays under 1 just above the plasmon, is looked for only where the plasmon lies under 5 eV.", "The absorption of a small sphere of it in water has no strong, clear peak between 0.5 and 5 eV, but rises to 74 μm² per μm³ by 5 eV. The sphere's plasmon needs ε₁ near −3.5 and a small ε₂.", "From 2.60 eV to 2.81 eV, ε₁ is negative for one polarisation and positive for another, and that is the widest of several such stretches. But to count as hyperbolic it has to be larger in size than ε₂ in both, and no such range is 0.05 eV wide. Within that stretch it comes nearest at 2.79 eV, where ε is −0.35 + 17i across c and 0.50 + 21i along c."]}, "run_times": {"this_property": ["r²SCAN single point with independent-particle optics (12 atoms, 256 k-points, 138 bands, k·p interpolation between the k-points): 90 s on 4 vCPUs (AMD EPYC)."]}}